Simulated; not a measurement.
{"guest": "Ag", "face": "NiSi₂(111)", "about": "Ag in place of Si, from the face inwards. That bears on whether it gathers at the face of a growing film of NiSi2, or is buried in it. The face was cut from the crystal with a = 5.44 Å, with Si outermost.", "method": "Plane-wave PAW DFT in VASP 6.6.1, with its usual datasets at 450 eV. rev-vdW-DF2 made the structures, from the proposals of the learned potential PET-MAD. RPBE, BEEF-vdW and r²SCAN+rVV10 are single points on those, with all lengths scaled to each one's own lattice. The face is an ideal one, in a small cell with no other defect, and energies are electronic unless they say otherwise. The slab is Ni16Si32, 10.9 Å thick with its lowest 16 atoms held, in a cell of 0.51 nm² by 24.5 Å. Its k-mesh is 3×3 for structures and 5×5 for energies, which are extrapolated from a Gaussian smearing of 0.2 eV, and have a dipole correction. The slab's runs have no spin, and each state was tested for a magnet from one start in rev-vdW-DF2. Against rev-vdW-DF2's, lengths are +0.8% in RPBE, +0.3% in BEEF-vdW, -1.0% in r²SCAN+rVV10. The guest is counted from solid Ag, and the atom that it replaces from solid Si, which needn't be in equilibrium with this compound.", "search": "One Si atom was replaced in each of 4 of its planes. At each site, PET-MAD relaxed 32 starts up to 1.5 Å off the site, and DFT the lowest one or two that stayed within 2.4 Å of it and left the other atoms on theirs. Any structure in which whole planes of the film had slid was set aside, even if lower, since these values are for the unfaulted film. The guest may be lower between the atoms, on top of the face, or where a neighbour has filled the site, none of which is sought here, and nor is any barrier.", "known_errors": ["Our check against measurements, mostly quoted ones, had only lone atoms in pure metals, with no halogen and only two on a lattice site. It added the interstitials' zero-point energies. For the deepest H's energy against the enthalpy of solution in the bulk, in 14 cases (H), rev-vdW-DF2 was off by a mean 0.11 eV (24% of their mean size), and by 21% in the changes between them, which met our mark. The first figure is 42% in RPBE, 52% in BEEF-vdW and 23% in r²SCAN+rVV10. For the face's state against the deepest, beside the enthalpy of segregation, in 15 cases (C, S, Si and H), rev-vdW-DF2 was off by a mean 0.29 eV (23% of their mean size), and by 56% in the changes between them, which missed our mark. The first figure is 25% in RPBE, 25% in BEEF-vdW and 30% in r²SCAN+rVV10. Those on a lattice site were off by 0.70 eV (50%) and 0.75 eV (79%), against measurements that we had marked beforehand as weak.", "In random samples, the differences between a case's states and tops moved by a mean 0.01 eV (1% of their mean size) and at most 0.10 eV, in 174 cases, with two more k-points each way in rev-vdW-DF2. Lone atoms' formation energies then moved by a mean 0.01 eV (1% of their mean size) and at most 0.14 eV, in 171 cases. The Bader charges' grid wasn't tested.", "Our DFT code, a second code with its own datasets, differed on the energies between states and tops by a mean 0.02 eV (1% of their mean size) and at most 0.14 eV, in 122 cases, and in r²SCAN+rVV10 by a mean 0.02 eV (1% of their mean size) and at most 0.15 eV, in 122 cases. It didn't repeat the formation energies.", "On lattice sites, a larger slab moved those differences in rev-vdW-DF2 by a mean 0.11 eV (13% of their mean size) and at most 0.53 eV, in 18 cases, and the formation energies by a mean 0.09 eV (5% of their mean size) and at most 0.59 eV, in 20 cases.", "Between the atoms, a larger slab moved those differences in rev-vdW-DF2 by a mean 0.08 eV (4% of their mean size) and at most 0.37 eV, in 9 cases, and the formation energies by a mean 0.05 eV (4% of their mean size) and at most 0.20 eV, in 9 cases.", "With three times the starts, on the same potential, 1 of 119 states and 1 of 15 tops were new or over 0.05 eV lower."], "sites": [{"site_under_the_outermost_atoms_Å": 0.0, "the_guest_lies": "in the site", "formation_energy_eV": {"rev-vdW-DF2": 0.66, "RPBE": 0.52, "BEEF-vdW": 0.53, "r²SCAN+rVV10": 0.77, "range": "0.25 eV, 40% of their mean size", "signs": "agree"}, "energy_over_that_at_4.6_Å_eV": {"rev-vdW-DF2": 0.12, "RPBE": -0.13, "BEEF-vdW": -0.17, "r²SCAN+rVV10": 0.07, "range": "0.29 eV, 237% of their mean size", "signs": "differ"}, "in_rev-vdW-DF2": {"move_off_the_site_Å": 0.4, "height_over_the_clean_face's_outermost_atoms_Å": 0.4, "nearest_neighbours_Å": {"Ni": [2.58, 2.58, 2.58], "Si": [2.83, 2.83, 2.83]}, "bader_charge_e": 0.0, "largest_move_of_a_film_atom_Å": 0.1, "it_and_its_neighbours_Å": "Ag 0.00 0.00 0.40; Ni 0.00 -2.30 -0.76; Ni 1.99 1.15 -0.76; Ni -2.00 1.15 -0.76; Si 1.91 -1.10 -1.37; Si -1.91 -1.10 -1.37; Si 0.00 2.21 -1.37"}}, {"site_under_the_outermost_atoms_Å": 1.4, "the_guest_lies": "in the site", "formation_energy_eV": {"rev-vdW-DF2": 1.05, "RPBE": 1.16, "BEEF-vdW": 1.23, "r²SCAN+rVV10": 1.33, "range": "0.28 eV, 23% of their mean size", "signs": "agree"}, "energy_over_that_at_4.6_Å_eV": {"rev-vdW-DF2": 0.52, "RPBE": 0.51, "BEEF-vdW": 0.53, "r²SCAN+rVV10": 0.63, "range": "0.12 eV, 22% of their mean size", "signs": "agree"}, "in_rev-vdW-DF2": {"move_off_the_site_Å": 0.08, "height_over_the_clean_face's_outermost_atoms_Å": -1.52, "nearest_neighbours_Å": {"Ni": [2.51, 2.53, 2.53, 2.53], "Si": [2.61, 2.61, 2.61, 2.71, 2.71, 2.71]}, "bader_charge_e": -0.24, "largest_move_of_a_film_atom_Å": 0.24, "it_and_its_neighbours_Å": "Ag 0.00 0.00 -1.52; Ni 0.00 0.00 -4.03; Ni -2.02 -1.17 -0.54; Ni 2.02 -1.17 -0.54; Ni 0.00 2.33 -0.54; Si -1.90 -1.09 -2.94; Si 1.90 -1.09 -2.94; Si 0.00 2.19 -2.94; Si -1.93 1.11 0.02; Si 0.00 -2.22 0.02; Si 1.93 1.11 0.02"}}, {"site_under_the_outermost_atoms_Å": 3.0, "the_guest_lies": "in the site", "formation_energy_eV": {"rev-vdW-DF2": 0.59, "RPBE": 0.69, "BEEF-vdW": 0.73, "r²SCAN+rVV10": 0.74, "range": "0.15 eV, 22% of their mean size", "signs": "agree"}, "energy_over_that_at_4.6_Å_eV": {"rev-vdW-DF2": 0.06, "RPBE": 0.04, "BEEF-vdW": 0.03, "r²SCAN+rVV10": 0.04, "range": "0.03 eV, of values near zero", "signs": "too near zero to tell"}, "in_rev-vdW-DF2": {"move_off_the_site_Å": 0.08, "height_over_the_clean_face's_outermost_atoms_Å": -2.95, "nearest_neighbours_Å": {"Ni": [2.53, 2.53, 2.53, 2.56], "Si": [2.67, 2.67, 2.67, 2.72, 2.72, 2.72]}, "bader_charge_e": -0.17, "largest_move_of_a_film_atom_Å": 0.33, "it_and_its_neighbours_Å": "Ag 0.00 0.00 -2.95; Ni 0.00 -2.35 -3.87; Ni -2.04 1.18 -3.87; Ni 2.04 1.18 -3.87; Ni 0.00 0.00 -0.39; Si -1.90 1.10 -1.45; Si 0.00 -2.20 -1.45; Si 1.90 1.10 -1.45; Si 0.00 2.19 -4.56; Si -1.90 -1.10 -4.56; Si 1.90 -1.10 -4.56"}}, {"site_under_the_outermost_atoms_Å": 4.6, "the_guest_lies": "in the site", "formation_energy_eV": {"rev-vdW-DF2": 0.53, "RPBE": 0.65, "BEEF-vdW": 0.7, "r²SCAN+rVV10": 0.7, "range": "0.17 eV, 26% of their mean size", "signs": "agree"}, "in_rev-vdW-DF2": {"move_off_the_site_Å": 0.02, "height_over_the_clean_face's_outermost_atoms_Å": -4.6, "nearest_neighbours_Å": {"Ni": [2.51, 2.53, 2.53, 2.53], "Si": [2.67, 2.67, 2.67, 2.68, 2.68, 2.68]}, "bader_charge_e": -0.2, "largest_move_of_a_film_atom_Å": 0.2, "it_and_its_neighbours_Å": "Ag 0.00 0.00 -4.60; Ni 0.00 0.00 -7.11; Ni 2.05 -1.19 -3.71; Ni -2.05 -1.18 -3.71; Ni 0.00 2.37 -3.71; Si 1.90 -1.10 -6.11; Si -1.90 -1.10 -6.11; Si 0.00 2.20 -6.11; Si 0.00 -2.19 -3.05; Si 1.90 1.10 -3.05; Si -1.90 1.10 -3.05"}}], "run_times": ["rev-vdW-DF2 single points on a crystal at several volumes in VASP, 3 runs (1 to 3 atoms): 347 to 471 s each on 16 vCPUs (AMD EPYC).", "RPBE single points on a crystal at several volumes in VASP, 3 runs (1 to 3 atoms): 23 to 51 s each on 16 vCPUs (AMD EPYC).", "BEEF-vdW single points on a crystal at several volumes in VASP, 3 runs (1 to 3 atoms): 395 to 430 s each on 16 vCPUs (AMD EPYC).", "r²SCAN+rVV10 single points on a crystal at several volumes in VASP, 3 runs (1 to 3 atoms): 118 to 367 s each on 16 vCPUs (AMD EPYC).", "a search with the learned potential PET-MAD, 5 runs (48 atoms): 31 to 97 s each on 16 vCPUs (AMD EPYC).", "rev-vdW-DF2 relaxation of a slab in VASP, with the learned potential PET-MAD choosing the steps, 7 runs (48 atoms): 324 to 444 s each on 16 vCPUs (AMD EPYC, Intel Xeon).", "rev-vdW-DF2 single point on a slab in VASP, with Bader's charges by critic2, 6 runs (48 atoms): 316 to 596 s each on 16 vCPUs (AMD EPYC, Intel Xeon).", "RPBE, BEEF-vdW and r²SCAN+rVV10 single points on a slab in VASP, 5 runs (48 atoms): 1,265 to 2,507 s each on 16 vCPUs (AMD EPYC).", "rev-vdW-DF2 test for spin in VASP, 5 runs (48 atoms): 600 to 877 s each on 16 vCPUs (AMD EPYC, Intel Xeon)."]}